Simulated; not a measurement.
{"series": "Permittivity and gap: perovskite SrTiO₃ with n times 1 Ga for Ti and 1 Nb for Ti, in the lowest arrangement found, stress-free", "what_changes": "the share", "about": "These values are gathered from the members' own records, and the series may have further members that aren't given here. A pair of members is compared in the methods that have both. The methods disagree on it if two put it in opposite orders, each by more than any stated margin, and it's otherwise too close to tell if one is within that margin. Signs are counted likewise. A percentage is null where the mean size is within the margin. Agreement between methods doesn't show that they're right.", "quantities": [{"quantity": "1000 over the mean static permittivity", "methods_and_checks": [{"for": ["n = 0"], "about": "DFT in VASP at 0 K, in small ordered cells, from structures that the learned potential PET-MAD proposed. Each functional has its own relaxations. A ferroelectric cell's permittivity is that of one frozen domain. So a dopant or strain that makes it more polar can lower it here, and yet raise it at room temperature, by bringing the Curie point nearer. No such permittivity has a check against measurements. Of the checks against measurements that bear on such cells, r²SCAN+rVV10 passed 2 and missed 2, as the members' records say. Undoped SrTiO₃ is slightly ferroelectric here in r²SCAN+rVV10 and PBEsol, but not in the LDA, so a change that undoes this can raise its permittivity. The real crystal isn't polar even when cold, because of its ions' quantum motion, which is left out here."}, {"for": ["n = 1 in 8 formula units, Sr₈Ti₆GaNbO₂₄", "n = 1 in 4 formula units, Sr₄Ti₂GaNbO₁₂"], "about": "DFT in VASP at 0 K, in small ordered cells, from structures that the learned potential PET-MAD proposed. Each functional has its own relaxations. A ferroelectric cell's permittivity is that of one frozen domain. So a dopant or strain that makes it more polar can lower it here, and yet raise it at room temperature, by bringing the Curie point nearer. No such permittivity has a check against measurements. Of the checks against measurements that bear on such cells, r²SCAN+rVV10 passed 2 and missed 3, as the members' records say. It missed the check of changes with doping and alloying. A doped cell is one arrangement in one shape of cell, either of which can decide the sign of a change. Undoped SrTiO₃ is slightly ferroelectric here in r²SCAN+rVV10 and PBEsol, but not in the LDA, so a change that undoes this can raise its permittivity. The real crystal isn't polar even when cold, because of its ions' quantum motion, which is left out here."}], "members": [{"member": "n = 0", "note": "By formal charges, its ions' shifts give a polarisation in µC/cm² of 8.6 in r²SCAN+rVV10, 13.5 in PBEsol and 0 in the LDA. Its own record lists a doubt.", "r²SCAN+rVV10": 1.5, "PBEsol": 3.1, "LDA": 1.5}, {"member": "n = 1 in 8 formula units, Sr₈Ti₆GaNbO₂₄", "note": "As the cell repeats, its added Nb and Ga atoms form endless rows of sites under 4 Å apart. By formal charges, its ions' shifts give a polarisation in µC/cm² of 5.9 in r²SCAN+rVV10, 7.8 in PBEsol and 4 in the LDA. Its own record lists a doubt.", "r²SCAN+rVV10": 2.4, "PBEsol": 5.1, "LDA": 5.1}, {"member": "n = 1 in 4 formula units, Sr₄Ti₂GaNbO₁₂", "note": "As the cell repeats, its added Nb and Ga atoms form endless rows of sites under 4 Å apart. By formal charges, its ions' shifts give a polarisation in µC/cm² of 4 in r²SCAN+rVV10, 4.8 in PBEsol and 0 in the LDA. Its own record lists a doubt.", "r²SCAN+rVV10": 5.0, "PBEsol": 3.7, "LDA": 5.1}], "agreement": {"margin": 0.3, "all methods": {"on_each_member's_sign": {"agree": 3, "disagree": 0}, "on_each_pair's_order": {"agree": 2, "disagree": 1}}, "PBEsol against r²SCAN+rVV10": {"on_each_member's_sign": {"agree": 3, "disagree": 0}, "on_each_pair's_order": {"agree": 2, "disagree": 1}, "mean_difference": 1.0, "mean_absolute_difference_as_percent_of_the_mean_size": 62.9, "mean_absolute_difference_in_changes_between_members_as_percent_of_their_mean_size": 114.3}, "LDA against r²SCAN+rVV10": {"on_each_member's_sign": {"agree": 3, "disagree": 0}, "on_each_pair's_order": {"agree": 2, "disagree": 0, "too_close_to_tell": 1}, "mean_difference": 0.933, "mean_absolute_difference_as_percent_of_the_mean_size": 31.5, "mean_absolute_difference_in_changes_between_members_as_percent_of_their_mean_size": 77.1}}}, {"quantity": "the permittivity between fields of ±1 MV/cm along the most polarisable axis", "methods_and_checks": [{"for": ["n = 0"], "about": "DFT in VASP at 0 K, in small ordered cells, from structures that the learned potential PET-MAD proposed. Each functional has its own relaxations. Of the checks against measurements that bear on such cells, r²SCAN+rVV10 passed none and missed 1, as the members' records say."}, {"for": ["n = 1 in 8 formula units, Sr₈Ti₆GaNbO₂₄", "n = 1 in 4 formula units, Sr₄Ti₂GaNbO₁₂"], "about": "DFT in VASP at 0 K, in small ordered cells, from structures that the learned potential PET-MAD proposed. Each functional has its own relaxations. Of the checks against measurements that bear on such cells, r²SCAN+rVV10 passed none and missed 1, as the members' records say. A doped cell is one arrangement in one shape of cell, either of which can decide the sign of a change."}], "members": [{"member": "n = 0", "note": "The field switches it in r²SCAN+rVV10 and PBEsol. Its own record lists a doubt.", "r²SCAN+rVV10": 239.0, "PBEsol": 267.0, "LDA": 195.0}, {"member": "n = 1 in 8 formula units, Sr₈Ti₆GaNbO₂₄", "note": "As the cell repeats, its added Nb and Ga atoms form endless rows of sites under 4 Å apart. The field switches it in r²SCAN+rVV10 and PBEsol. Its own record lists a doubt.", "r²SCAN+rVV10": 173.0, "PBEsol": 196.0, "LDA": 148.0}, {"member": "n = 1 in 4 formula units, Sr₄Ti₂GaNbO₁₂", "note": "As the cell repeats, its added Nb and Ga atoms form endless rows of sites under 4 Å apart. Its own record lists a doubt.", "r²SCAN+rVV10": 117.0, "PBEsol": 127.0, "LDA": 95.8}], "agreement": {"margin": 5.8, "all methods": {"on_each_member's_sign": {"agree": 3, "disagree": 0}, "on_each_pair's_order": {"agree": 3, "disagree": 0}}, "PBEsol against r²SCAN+rVV10": {"on_each_member's_sign": {"agree": 3, "disagree": 0}, "on_each_pair's_order": {"agree": 3, "disagree": 0}, "mean_difference": 20.3, "mean_absolute_difference_as_percent_of_the_mean_size": 11.5, "mean_absolute_difference_in_changes_between_members_as_percent_of_their_mean_size": 14.8}, "LDA against r²SCAN+rVV10": {"on_each_member's_sign": {"agree": 3, "disagree": 0}, "on_each_pair's_order": {"agree": 3, "disagree": 0}, "mean_difference": -30.1, "mean_absolute_difference_as_percent_of_the_mean_size": 17.1, "mean_absolute_difference_in_changes_between_members_as_percent_of_their_mean_size": 18.7}}}, {"quantity": "the gap, in eV", "methods_and_checks": [{"for": ["n = 0"], "about": "DFT in VASP at 0 K, in small ordered cells, from structures that the learned potential PET-MAD proposed. Each functional has its own relaxations, but for the hybrids and any G₀W₀, which are on the r²SCAN+rVV10 structures. Of the checks against measurements that bear on such cells, HSE06 passed 1 and missed none, as the members' records say."}, {"for": ["n = 1 in 8 formula units, Sr₈Ti₆GaNbO₂₄", "n = 1 in 4 formula units, Sr₄Ti₂GaNbO₁₂"], "about": "DFT in VASP at 0 K, in small ordered cells, from structures that the learned potential PET-MAD proposed. Each functional has its own relaxations, but for the hybrids and any G₀W₀, which are on the r²SCAN+rVV10 structures. Of the checks against measurements that bear on such cells, HSE06 passed 1 and missed none, as the members' records say. A doped cell is one arrangement in one shape of cell, either of which can decide the sign of a change."}], "members": [{"member": "n = 0", "note": "Its own record lists a doubt.", "r²SCAN+rVV10": 2.38, "PBEsol": 2.12, "LDA": 1.98, "HSE06": 3.49, "dielectric-dependent hybrid": 3.42}, {"member": "n = 1 in 8 formula units, Sr₈Ti₆GaNbO₂₄", "note": "As the cell repeats, its added Nb and Ga atoms form endless rows of sites under 4 Å apart. Its own record lists a doubt.", "r²SCAN+rVV10": 2.39, "PBEsol": 2.07, "LDA": 2.0, "HSE06": 3.49, "dielectric-dependent hybrid": 3.53}, {"member": "n = 1 in 4 formula units, Sr₄Ti₂GaNbO₁₂", "note": "As the cell repeats, its added Nb and Ga atoms form endless rows of sites under 4 Å apart. Its own record lists a doubt.", "r²SCAN+rVV10": 2.01, "PBEsol": 1.67, "LDA": 1.71, "HSE06": 3.09, "dielectric-dependent hybrid": 3.23}], "agreement": {"margin": 0.02, "all methods": {"on_each_member's_sign": {"agree": 3, "disagree": 0}, "on_each_pair's_order": {"agree": 2, "disagree": 1}}, "PBEsol against r²SCAN+rVV10": {"on_each_member's_sign": {"agree": 3, "disagree": 0}, "on_each_pair's_order": {"agree": 2, "disagree": 0, "too_close_to_tell": 1}, "mean_difference": -0.307, "mean_absolute_difference_as_percent_of_the_mean_size": 13.6, "mean_absolute_difference_in_changes_between_members_as_percent_of_their_mean_size": 21.1}, "LDA against r²SCAN+rVV10": {"on_each_member's_sign": {"agree": 3, "disagree": 0}, "on_each_pair's_order": {"agree": 2, "disagree": 0, "too_close_to_tell": 1}, "mean_difference": -0.363, "mean_absolute_difference_as_percent_of_the_mean_size": 16.1, "mean_absolute_difference_in_changes_between_members_as_percent_of_their_mean_size": 26.3}, "HSE06 against r²SCAN+rVV10": {"on_each_member's_sign": {"agree": 3, "disagree": 0}, "on_each_pair's_order": {"agree": 2, "disagree": 0, "too_close_to_tell": 1}, "mean_difference": 1.1, "mean_absolute_difference_as_percent_of_the_mean_size": 48.5, "mean_absolute_difference_in_changes_between_members_as_percent_of_their_mean_size": 7.9}, "dielectric-dependent hybrid against r²SCAN+rVV10": {"on_each_member's_sign": {"agree": 3, "disagree": 0}, "on_each_pair's_order": {"agree": 2, "disagree": 0, "too_close_to_tell": 1}, "mean_difference": 1.13, "mean_absolute_difference_as_percent_of_the_mean_size": 50.1, "mean_absolute_difference_in_changes_between_members_as_percent_of_their_mean_size": 47.4}}}]}